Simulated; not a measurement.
{"material": "amorphous Ga₂₆Ge₁₂Se₆₂", "nominal_atomic_percent": {"Ga": 26.0, "Ge": 12.0, "Se": 62.0}, "how_its_cells_were_made": "A learned potential (a NEP) cooled 6 melts of about 100 atoms (starting temperature 1200 K) at 0.7 K/ps, under 0.3 GPa, and another, PET-MAD, annealed them. VASP, in r²SCAN+rVV10 without spin, then relaxed each glass's atoms and volume at 0 K. The melts were cooled under a load, which was chosen to bring six trial glasses near their measured densities. So fast a quench leaves more disorder than a real glass has, and the composition may really crystallise or unmix.", "cell": "Number 2 of 6. One cell's values scatter about the glass's.", "atoms_in_the_cell": {"Ga": 26, "Ge": 12, "Se": 62}, "structure": {"method": "A learned potential's quench, last relaxed in r²SCAN+rVV10 by our DFT code.", "cubic_cell_side_angstrom": 13.948, "positions_angstrom": {"Ga": [[13.58, 13.25, 11.36], [7.44, 9.62, 1.72], [7.78, 3.2, 6.27], [7.84, 9.7, 12.07], [13.72, 13.74, 0.43], [9.85, 7.79, 0.45], [13.28, 13.17, 6.02], [13.73, 2.22, 12.4], [9.83, 13.53, 7.14], [7.56, 2.91, 2.44], [0.43, 10.38, 13.61], [6.69, 2.78, 12.71], [10.3, 5.11, 4.1], [2.43, 6.6, 10.04], [0.56, 8.47, 4.33], [4.27, 1.17, 1.4], [10.45, 7.44, 10.59], [12.14, 7.06, 6.87], [5.01, 1.25, 7.98], [1.85, 0.44, 3.56], [9.37, 9.78, 8.33], [4.38, 3.1, 4.5], [4.37, 5.06, 1.58], [10.09, 1.26, 4.14], [12.08, 2.74, 7.11], [12.95, 6.87, 2.03]], "Ge": [[13.03, 13.86, 8.98], [6.71, 12.59, 13.57], [4.6, 9.19, 8.06], [12.99, 5.06, 10.02], [6.72, 8.83, 5.26], [2.81, 12.32, 6.88], [7.8, 2.74, 9.74], [2.45, 8.38, 1.09], [0.68, 3.46, 1.7], [1.1, 10.25, 8.96], [3.69, 3.86, 9.88], [6.9, 11.87, 6.42]], "Se": [[10.91, 1.24, 8.64], [8.96, 13.19, 13.11], [7.49, 7.98, 13.75], [2.68, 8.77, 3.4], [1.23, 12.35, 4.86], [0.44, 7.8, 6.55], [13.29, 11.64, 1.36], [9.85, 10.99, 13.09], [8.26, 0.88, 5.7], [6.68, 4.32, 0.65], [11.63, 3.06, 4.72], [10.75, 5.8, 1.64], [13.09, 4.85, 7.61], [9.49, 1.64, 1.89], [7.94, 4.53, 4.23], [9.9, 10.09, 1.47], [11.51, 8.61, 8.73], [2.22, 12.52, 9.12], [13.53, 10.88, 11.35], [0.06, 2.95, 10.19], [9.38, 12.07, 8.99], [4.56, 13.68, 6.15], [2.96, 3.15, 0.75], [8.76, 9.9, 6.0], [4.43, 5.36, 3.87], [3.26, 1.6, 9.56], [6.02, 10.93, 8.56], [5.62, 7.4, 6.84], [0.44, 5.26, 3.2], [11.96, 0.54, 12.77], [3.52, 8.77, 10.15], [3.06, 13.21, 1.95], [11.31, 8.37, 12.63], [8.96, 4.09, 8.13], [12.4, 8.72, 3.41], [7.19, 7.78, 3.2], [3.09, 5.31, 8.14], [13.71, 1.3, 2.39], [5.36, 0.72, 13.18], [5.52, 10.73, 4.69], [0.16, 1.21, 7.18], [11.1, 13.08, 4.98], [4.13, 6.99, 0.24], [8.21, 8.38, 10.06], [5.98, 11.14, 11.89], [6.07, 4.14, 10.69], [2.97, 4.98, 11.77], [13.41, 4.09, 13.78], [1.46, 0.38, 12.66], [5.78, 1.48, 3.27], [12.81, 11.71, 7.84], [8.87, 2.38, 11.85], [10.13, 6.75, 5.76], [2.12, 2.44, 4.75], [2.8, 10.26, 13.65], [0.11, 7.09, 10.46], [10.8, 5.09, 10.86], [5.42, 3.32, 6.73], [6.36, 11.77, 1.81], [2.79, 9.96, 6.64], [0.29, 7.84, 0.14], [7.01, 0.61, 9.13]]}}, "density": {"method": "The volume that VASP's r²SCAN+rVV10 gave after the learned potential's quench.", "known_error": "It was about 4% under the measured density in 32 chalcogenide glasses and films.", "g_per_cm3": 4.64}, "thermal_conductivity": {"method": "Calculated by the harmonic theory of Allen and Feldman, in r²SCAN+rVV10 without spin, by our plane-wave PAW DFT code. That relaxed the cell's atoms again at its volume, to 0.003 eV/Å, and found its force constants by perturbation theory, at 420 eV and Γ. They were interpolated to 4×4×4 wavevectors, with the long-ranged forces of the Born charges. A mode's diffusivity sums its couplings to the others by the heat flux, and we gave that sum's delta function a Gaussian's standard deviation of 0.46 meV, which is four spacings of the lower half of the modes. The modes have Bose–Einstein statistics, and the structure is frozen at every temperature. Anharmonicity, the long free paths of sound waves, any electrons' heat and a film's interfaces are left out.", "known_error": "It usually reads low, and it failed its check on changes. For about 35 chalcogenide glasses and films at room temperature, it gave a median of about 0.75 of the measured value, and 0.6 to 1.15 for eight in ten. Most bulk selenides read about 0.7, as did Ge₂Sb₂Te₅, the best-measured film, while one laboratory's films and two Te-rich glasses mostly read high. It followed the changes among bulk Ge–Ga–Se glasses, but among like tellurides it did worse than assuming none. Other temperatures are unchecked, and many such glasses soften or crystallise below 600 K.", "at_300_k_w_per_m_k": 0.206, "along_x_y_and_z_at_300_k_w_per_m_k": [0.197, 0.205, 0.217], "by_temperature_w_per_m_k": {"100 K": 0.177, "150 K": 0.193, "200 K": 0.2, "250 K": 0.204, "300 K": 0.206, "400 K": 0.208, "500 K": 0.209, "600 K": 0.21}}, "dielectric_response": {"method": "Perturbation theory in r²SCAN+rVV10 by our DFT code, on one shifted k-point, with the ions' part from the harmonic modes at Γ. One soft mode can dominate that part in a cell.", "known_error": "These weren't checked against measurements, and defect levels in a quenched cell's gap can inflate them. In 99 chalcogenide cells the electronic constant was a median 6% above that of a method in VASP, and the static one 9%.", "electronic_dielectric_constant": 6.93, "static_dielectric_constant": 12.2, "mean_born_charges_e": {"Ga": 2.43, "Ge": 2.5, "Se": -1.5}}, "run_times": ["r²SCAN+rVV10 relaxation, perturbation theory with a field and Allen–Feldman sums in our DFT code (100 atoms): 2,950 s on 16 vCPUs (AMD EPYC)."]}